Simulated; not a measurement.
{"series": "Co(iPr-amd)* → Co* + iPr-amd* (iPr-amd is N,N'-diisopropylacetamidinate, C8H17N2), on the clean faces of conductors", "what_changes": "the face", "about": "These values are gathered from the members' own records, and the series may have further members that aren't given here. A pair of members is compared in the methods that have both. The methods disagree on it if two put it in opposite orders, each by more than any stated margin, and it's otherwise too close to tell if one is within that margin. Signs are counted likewise. A percentage is null where the mean size is within the margin. Agreement between methods doesn't show that they're right.", "quantities": [{"quantity": "the reaction's energy, in eV", "methods_and_checks": ["Plane-wave PAW DFT. rev-vdW-DF2 made the structures and vibrations, from starts that learned potentials proposed, and r²SCAN+rVV10, optB88-vdW and RPBE are single points on those structures. optB88-vdW is close kin to rev-vdW-DF2, so their agreement shows little, and RPBE has no dispersion, so it binds large fragments too weakly. A star marks what is adsorbed. Each fragment is alone in its cell on a clean face, where a film that grows is crowded and rough. Energies are electronic, with no zero-point energy unless they say so. Against 9 binding energies of H, O and small molecules on Ru, Rh and Ir, derived from measurements, the mean absolute error was 0.33 eV (29% of the mean size) in rev-vdW-DF2, 0.49 (43%) in r²SCAN+rVV10, 0.33 (29%) in optB88-vdW and 0.29 (25%) in RPBE. In rev-vdW-DF2, all of them were too strong. RPBE's error is mostly that of NH₃ and two alkanes, which it binds too weakly or not at all. In rev-vdW-DF2, 7 differences between them of over 0.2 eV (0.61 on average) were 25% off, and 100% had the right sign. So rev-vdW-DF2 missed our pass mark (0.2 eV and 25%, with differences under 50% off and 85% right in sign). Trends between faces are barely tested. No measured case had a halogen, a precursor or a large ligand, or was on Mo or a compound. In all 26 whole reactions that were checked against tabulated enthalpies (of metal halides, carbonyls and RuO₄), all four methods put the way from the gaseous precursor to the film too far uphill, by a mean 1.6 to 1.9 eV a molecule (47% to 57% of the mean size). Their spread doesn't show this error, and how it's shared among the steps is unknown."], "members": [{"member": "Co(0001)", "rev-vdW-DF2": 0.1, "r²SCAN+rVV10": 0.1, "optB88-vdW": 0.12, "RPBE": 0.16}, {"member": "CoAl(110)", "note": "Co(iPr-amd)* has a moment, but r²SCAN+rVV10 would make the whole slab a magnet. So that method ran without spin, and its energy includes rev-vdW-DF2's change with spin, of -0.46 eV. Co(iPr-amd)* had the program's warning on its electronic state: unconfirmed state. Co* has a moment, but r²SCAN+rVV10 would make the whole slab a magnet. So that method ran without spin, and its energy includes rev-vdW-DF2's change with spin, of -0.68 eV. Co* has a moment in RPBE that differs from rev-vdW-DF2's by over 2 μB, so that energy may include the slab's own magnetism. Co* had the program's warning on its electronic state: unconfirmed state.", "rev-vdW-DF2": -0.01, "optB88-vdW": 0.06, "RPBE": 0.39}, {"member": "CoSi(100)", "note": "Co(iPr-amd)* has a moment, but r²SCAN+rVV10 would make the whole slab a magnet. So that method ran without spin, and its energy includes rev-vdW-DF2's change with spin, of -0.00 eV. Co* has a moment, but r²SCAN+rVV10 would make the whole slab a magnet. So that method ran without spin, and its energy includes rev-vdW-DF2's change with spin, of -0.08 eV.", "rev-vdW-DF2": 0.37, "r²SCAN+rVV10": 0.56, "optB88-vdW": 0.31, "RPBE": 0.13}, {"member": "CoSi₂(110)", "rev-vdW-DF2": -0.39, "r²SCAN+rVV10": -0.41, "optB88-vdW": -0.41, "RPBE": -0.44}, {"member": "CoSi₂(111)", "rev-vdW-DF2": 0.33, "r²SCAN+rVV10": -0.12, "optB88-vdW": 0.44, "RPBE": 0.81}]}, {"quantity": "the barrier, as the rise from the reactants to the highest of them, the top and the products, in eV", "methods_and_checks": ["Plane-wave PAW DFT. rev-vdW-DF2 made the structures and vibrations, from starts that learned potentials proposed, and r²SCAN+rVV10, optB88-vdW and RPBE are single points on those structures. optB88-vdW is close kin to rev-vdW-DF2, so their agreement shows little, and RPBE has no dispersion, so it binds large fragments too weakly. A star marks what is adsorbed. Each fragment is alone in its cell on a clean face, where a film that grows is crowded and rough. Energies are electronic, with no zero-point energy unless they say so. Against 15 barriers of small molecules on Ru, Rh, Ir and NiAl, derived from measurements (three are those of functionals that match molecular beams, one of them RPBE), the mean absolute error was 0.41 eV (46% of the mean size) in rev-vdW-DF2, 0.50 (55%) in r²SCAN+rVV10, 0.35 (39%) in optB88-vdW and 0.16 (18%) in RPBE. On average rev-vdW-DF2 put the 7 from the gas 0.56 eV (77%) too low, the 5 splittings on the surface 0.29 eV (31%) too low and the 3 recombinations 0.28 eV (22%) too high. In rev-vdW-DF2, 29 differences between them of over 0.2 eV (0.87 on average) were 58% off, and 86% had the right sign. So rev-vdW-DF2 missed our pass mark (0.2 eV and 25%, with differences under 50% off and 85% right in sign). RPBE met it. Trends between faces are barely tested. No measured case had a halogen, a precursor or a large ligand, or was on Mo or a silicide. In all 26 whole reactions that were checked against tabulated enthalpies (of metal halides, carbonyls and RuO₄), all four methods put the way from the gaseous precursor to the film too far uphill, by a mean 1.6 to 1.9 eV a molecule (47% to 57% of the mean size). Their spread doesn't show this error, and how it's shared among the steps is unknown."], "members": [{"member": "Co(0001)", "rev-vdW-DF2": 0.55, "r²SCAN+rVV10": 0.55, "optB88-vdW": 0.57, "RPBE": 0.85}, {"member": "CoAl(110)", "note": "Co(iPr-amd)* has a moment, but r²SCAN+rVV10 would make the whole slab a magnet. So that method ran without spin, and its energy includes rev-vdW-DF2's change with spin, of -0.46 eV. Co(iPr-amd)* had the program's warning on its electronic state: unconfirmed state. Co* has a moment, but r²SCAN+rVV10 would make the whole slab a magnet. So that method ran without spin, and its energy includes rev-vdW-DF2's change with spin, of -0.68 eV. Co* has a moment in RPBE that differs from rev-vdW-DF2's by over 2 μB, so that energy may include the slab's own magnetism. Co* had the program's warning on its electronic state: unconfirmed state. The top has a moment, but r²SCAN+rVV10 would make the whole slab a magnet. So that method ran without spin, and its energy includes rev-vdW-DF2's change with spin, of -0.55 eV.", "rev-vdW-DF2": 0.48, "r²SCAN+rVV10": 0.7, "optB88-vdW": 0.45, "RPBE": 0.42}, {"member": "CoSi(100)", "note": "Co(iPr-amd)* has a moment, but r²SCAN+rVV10 would make the whole slab a magnet. So that method ran without spin, and its energy includes rev-vdW-DF2's change with spin, of -0.00 eV. Co* has a moment, but r²SCAN+rVV10 would make the whole slab a magnet. So that method ran without spin, and its energy includes rev-vdW-DF2's change with spin, of -0.08 eV. The top has a moment, but r²SCAN+rVV10 would make the whole slab a magnet. So that method ran without spin, and its energy includes rev-vdW-DF2's change with spin, of -0.36 eV. ", "optB88-vdW": 1.33, "RPBE": 1.19}, {"member": "CoSi₂(110)", "rev-vdW-DF2": 0.38, "r²SCAN+rVV10": 0.37, "optB88-vdW": 0.4, "RPBE": 0.56}, {"member": "CoSi₂(111)", "note": "On a rigid slab the saddle has no imaginary mode, so its lowest one is left out of the rates.", "rev-vdW-DF2": 1.08, "r²SCAN+rVV10": 0.71, "optB88-vdW": 1.16, "RPBE": 1.44}]}]}